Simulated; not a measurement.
{"property": "core-level binding energies and their shifts (XPS)", "surface": "Si(100)-(2×1), with one OH and one H on each dimer, and every OH on the same side of the row", "species": "Si2H6 (disilane), after a reaction on the surface. It is split into SiH3 (bonded to the surface's Si) and H4OSi (with OH from the slab, with no bond to the surface). Within the adsorbate 1 Si–Si bond opened. Within the slab 1 Si–O bond opened.", "structure_from": "r²SCAN+rVV10 in our DFT code relaxed it, after a search with a learned potential. That search was for the whole adsorbate and met this product on the way, so other products may lie lower, and the barrier to it wasn't calculated. In that functional it lies at -0.88 eV from the clean slab and the free adsorbate.", "series": ["Core levels of the products of the adsorption of Si2H6 on the hydroxylated (100) faces of Si and Ge, changing the share of Ge", "Core levels of the products of the adsorption of Si2H6 on Si(100), changing how the surface is ended"], "slab": "The slab was cut from the bulk crystal, with 7 atomic layers and an H-capped back. The lowest 2 layers and their H are held. The best arrangements from annealing with the learned potential PET-MAD-S were at most 0.01 eV lower in DFT. Here its cell has 58 Si, 30 H and 4 O in all, on 1.18 nm², which makes 0.85 of the added species per nm². The clean face is metastable, as a rearranged form of a slab of 84 atoms lies about 0.8 eV lower in r²SCAN+rVV10.", "definition": "A binding energy is the energy that takes one electron out of that atom's core shell, with the other electrons relaxed and the nuclei held, as in the main line of an X-ray photoelectron spectrum (XPS). It counts from the clean face's vacuum level, with the substrate's own lines held where they are on the clean face, as spectra are aligned in practice. A measured spectrum counts from the sample's Fermi level, and so lies several eV lower, so it's the distances between the lines here, the substrate's included, that compare with one. A shift is this line less the other, so that a positive one is a higher binding energy. Its initial-state part is the change in the depth of the shell's Kohn–Sham level without a hole, and its final-state part is the rest, which is negative where the hole is better screened. Satellites, multiplets and vibrations are left out.", "method": "Plane-wave PAW DFT in VASP 6.6.1, in r²SCAN, HSE06 and PBEsol, all on that one structure, with a cutoff of 450 eV, real-space projectors, Gaussian smearing of 0.05 eV, a shifted 2×2 mesh, and the Coulomb kernel cut off across the vacuum. The PAW files are Si_GW, H and O. Each energy is the difference of two self-consistent total energies, with and without the hole (ΔSCF). The hole is spherical and has no spin, and the rest of the core is frozen. The runs have no spin. The electron leaves the slab. Our own classical correction turns the thin slab, with a hole in every cell, into a thick solid with one hole. It treats the hole as a charge in a layered dielectric (after Komsa and Pasquarello, Phys. Rev. Lett. 110, 095505, 2013), whose permittivity is the slab's own answer to a field in r²SCAN. With a hole the bands' fillings are held, with few or no empty bands, so VASP's warnings of too few bands and of their order are expected. The energy is minimised until a step gains under 3 meV, or for at most 16 steps (twice, if those still gain over 30), in PBEsol from the ground state's orbitals, and then in each other functional from the last one's. That aims at the state which grows out of the ground state, though where the hole pulls an empty level down, electrons can drift into it. HSE06 took one point of that mesh, plus r²SCAN's change from there to the whole mesh. Charges are Bader's, from critic2, and count the hole's own. They're only a rough guide to a shift, since a hole makes its atom's basin swell, and the border between two atoms of one element moves easily. So a species' gain of Bader electrons overstates what the hole draws from the slab, most of all where its atom is bonded to the surface. A bond here is a distance within about 0.4 Å of the sum of two covalent radii. For H that is 0.3 Å, so a line's fragment may be named without an H that bridges to the surface.", "scale": "The calculation gives only differences, so each functional is made to match one measured line of each element, which no shift depends on: Si 2p3/2 at 107.1 eV in SiH4 gas (our estimate from the 107.3 eV that Ozaki et al., 2016 give for Si 2p, which we take for the doublet's centre); O 1s at 539.9 eV in H2O gas (as given by Ozaki et al., 2016).", "known_errors": "Our lab check was on bare and ended faces of Si, Ge, diamond and SiC, small organic molecules on Si and Ge, and bare III–V faces. r²SCAN missed 31 measured shifts between two lines of one element in one sample by 0.12 eV on average, or 25% of their mean size (HSE06 by 0.12 eV and PBEsol by 0.14 eV), and by 0.6 at most, and had the right sign in 24 of the 25 of 0.2 eV or more. It missed 6 distances between lines of unlike elements by 0.17 eV on average, or 0.06% (HSE06 by 0.16 eV and PBEsol by 0.24 eV), and by 0.3 at most. In a change of those from one species or surface to another it missed by 0.23 eV, or 25% of the changes' mean size. That met our own marks. It had no case like this one, with such a species on this sort of substrate, so these values' errors may be larger. On the molecules by which we chose the PAW files, r²SCAN's shifts differed on average from those of all-electron PySCF, whose whole core relaxes, by 0.18 eV for Si (7%; 6 molecules; 0.11 eV in the final-state part alone) and 0.03 eV for O (2%; 8 molecules; 0.05 eV in the final-state part alone). In tests on a few insulators and semiconductors, a line moved by 0.03 eV on average and 0.16 at most with the holes twice as far apart, at the same coverage (21 holes, in PBEsol); by 0.03 eV on average and 0.10 at most with a thicker slab (9 holes, in PBEsol); by 0.01 eV on average and 0.08 at most with a finer k-mesh (15 holes, in PBEsol); by 0.03 eV on average and 0.13 at most with a cutoff of 600 eV and exact projectors (9 holes, in r²SCAN). No shift of a surface species from a free molecule was checked against measurements, and such a one also has the error of the face's vacuum level. The lines are for this coverage, and include the field of the species in the other cells. In three PBEsol tests outside metals, a quarter of the coverage moved a line by 0.14 to 0.37 eV, or 14 to 27% of the species' change to the vacuum level. A line also depends on its structure: bonds 0.02 Å shorter moved one molecule's Hf 4f by 0.22 eV.", "substrate": {"about": "Its own lines are of a hole on one atom near the clean slab's middle, which is only 6 Å under its outermost atoms, moved by their initial-state shifts to the mean of that element's atoms there.", "binding_energy_eV": {"Si 2p3/2": {"r²SCAN": 103.57, "HSE06": 103.68, "PBEsol": 103.71}}, "standard_deviation_of_those_atoms'_levels_in_r²SCAN_eV": {"Si": 0.15}, "electronic_permittivity_in_the_slab's_middle_in_r²SCAN": 11.4, "change_of_the_vacuum_level_from_the_clean_face's_in_r²SCAN_eV": 0.14}, "lines": [{"line": "Si 2p3/2", "atom": "Si1", "which_is": "Si in SiH3, bonded to 3 H, and to Si of the surface", "atoms_like_it_with_itself": 1, "bond_lengths_ang": {"H": [1.48, 1.48, 1.5], "surface Si": [2.34]}, "height_over_the_clean_face's_outermost_heavy_atom_ang": 0.7, "binding_energy_eV": {"r²SCAN": 104.59, "HSE06": 104.65, "PBEsol": 104.58}, "shifts": [{"from": "the substrate's own line", "eV": {"r²SCAN": 1.02, "HSE06": 0.97, "PBEsol": 0.87}, "initial-state_part_in_r²SCAN_eV": -0.08, "final-state_part_in_r²SCAN_eV": 1.1}, {"from": "free Si2H6's Si bonded to 3 H and Si", "eV": {"r²SCAN": -1.99, "HSE06": -1.95, "PBEsol": -2.04}, "initial-state_part_in_r²SCAN_eV": -0.01, "final-state_part_in_r²SCAN_eV": -1.98}], "in_r²SCAN": {"bader_charge_without_and_with_the_hole_e": [1.95, 0.87], "species'_gain_of_bader_electrons_with_the_hole": 0.86, "correction_for_the_hole's_images_already_included_eV": 2.77}}, {"line": "Si 2p3/2", "atom": "Si2", "which_is": "Si in SiH3, bonded to 3 H, and to O of the surface", "atoms_like_it_with_itself": 1, "bond_lengths_ang": {"H": [1.48, 1.49, 1.49], "surface O": [1.64]}, "height_over_the_clean_face's_outermost_heavy_atom_ang": 1.7, "binding_energy_eV": {"r²SCAN": 105.8, "HSE06": 105.84, "PBEsol": 105.69}, "shifts": [{"from": "the substrate's own line", "eV": {"r²SCAN": 2.23, "HSE06": 2.16, "PBEsol": 1.98}, "initial-state_part_in_r²SCAN_eV": 0.03, "final-state_part_in_r²SCAN_eV": 2.2}, {"from": "free Si2H6's Si bonded to 3 H and Si", "eV": {"r²SCAN": -0.78, "HSE06": -0.76, "PBEsol": -0.93}, "initial-state_part_in_r²SCAN_eV": 0.11, "final-state_part_in_r²SCAN_eV": -0.89}], "in_r²SCAN": {"bader_charge_without_and_with_the_hole_e": [2.76, 2.23], "species'_gain_of_bader_electrons_with_the_hole": 0.37, "correction_for_the_hole's_images_already_included_eV": 3.12}}, {"line": "Si 2p3/2", "atom": "Si3", "which_is": "surface Si bonded to 3 Si, and to Si of the species", "atoms_like_it_with_itself": 1, "bond_lengths_ang": {"Si": [2.36, 2.36, 2.41], "species Si": [2.34]}, "height_over_the_clean_face's_outermost_heavy_atom_ang": -1.5, "binding_energy_eV": {"r²SCAN": 103.71, "HSE06": 103.82, "PBEsol": 103.85}, "shifts": [{"from": "the substrate's own line", "eV": {"r²SCAN": 0.14, "HSE06": 0.14, "PBEsol": 0.14}, "initial-state_part_in_r²SCAN_eV": 0.01, "final-state_part_in_r²SCAN_eV": 0.13}], "in_r²SCAN": {"bader_charge_without_and_with_the_hole_e": [-0.05, -1.5], "correction_for_the_hole's_images_already_included_eV": 2.48}}, {"line": "O 1s", "atom": "O4", "which_is": "surface O bonded to H, and to Si of the species", "atoms_like_it_with_itself": 1, "bond_lengths_ang": {"H": [0.98], "species Si": [1.64]}, "hydrogen_bonds": ["donated to O, 1.77 Å from the H"], "height_over_the_clean_face's_outermost_heavy_atom_ang": 0.4, "binding_energy_eV": {"r²SCAN": 536.4, "HSE06": 536.36, "PBEsol": 536.35}, "in_r²SCAN": {"bader_charge_without_and_with_the_hole_e": [-1.53, -0.94], "correction_for_the_hole's_images_already_included_eV": 2.9}}], "agreement_of_the_functionals": {"shifts_whose_sign_they_agree_on": 5, "shifts_whose_sign_they_disagree_on": 0, "their_mean_span": "0.14 eV, or 11% of the shifts' mean size"}, "clean_face's_top_atoms'_binding_energies_in_r²SCAN_eV": ["O bonded to H and Si, 0.0 Å deep: 536.60", "Si bonded to O and 3 Si, 1.5 Å deep: 104.55", "Si bonded to H and 3 Si, 1.5 Å deep: 103.77", "Si bonded to 4 Si, 2.8 Å deep: 103.48"], "structure": {"about": "In Å, with z along the outward normal. The atoms with lines are numbered, and the rest of the species and the slab's nearest atoms follow.", "cell_ang": [[10.872, 0.0, 0.0], [0.0, 10.872, 0.0], [0.0, 0.0, 24.0]], "atoms": ["Si1 0.00 0.00 0.00", "Si2 -0.25 3.77 1.05", "Si3 0.73 -0.26 -2.21", "O4 0.30 3.09 -0.34", "H -1.30 0.71 0.10", "H 1.00 0.57 0.93", "H -0.26 -1.40 0.47", "H 0.81 4.61 1.67", "H -0.66 2.73 2.03", "H -1.43 4.62 0.76", "H 1.27 3.09 -0.44", "H -1.96 -2.24 -0.08", "Si -1.07 -1.18 -3.44", "Si 1.65 1.55 -3.41", "Si 2.43 -1.96 -2.23", "H -2.70 -7.80 -0.81", "H 0.13 -4.94 -0.82", "O 3.02 3.00 -0.70", "O -2.59 -2.64 -0.69", "H 2.80 -2.34 -0.83", "H 3.58 3.69 -0.32", "Si 2.94 0.27 -4.91", "Si 0.21 -2.47 -4.93", "Si -3.01 -7.40 -2.22", "Si -2.02 -2.97 -2.21", "Si -0.28 -4.65 -2.22"]}, "run_times": ["the ground state of a slab in VASP, in PBEsol and then r²SCAN, with its answer to a field (92 atoms): 412 s on 16 vCPUs (AMD EPYC).", "the ground state of a slab in VASP, in PBEsol and then r²SCAN and then HSE06 (92 atoms): 473 s on 16 vCPUs (Intel Xeon).", "a core hole of a slab in VASP, in PBEsol and then r²SCAN, 4 runs (92 atoms): 212 to 291 s each on 16 vCPUs (AMD EPYC, Intel Xeon).", "a core hole of a slab in VASP, in PBEsol and then r²SCAN and then HSE06, 4 runs (92 atoms): 304 to 434 s each on 16 vCPUs (AMD EPYC, Intel Xeon)."]}